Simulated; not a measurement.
{"formula": "Sc3WO7", "space_group": "C222_1", "property": "magnetic ground state among collinear orders", "method": {"name": "r²SCAN+U (U = 3 eV on W)", "program": "dft", "known_error": "On oxides and halides with a U in our tests, it told rightly whether a magnet has a net moment or is an antiferromagnet in 158 of 184, missed measured ordered moments by 0.3 μB on average, and gave an order to 10 of 11 that really have none. Its competing phases and elements may have used any of our builds. Put on one zero, their energies agreed within 0.13 meV per atom in nine of ten, but about one magnetic run in fifty ended in another state."}, "notes": ["The moments are spins alone, and a site's is that within a sphere whose radius is about 0.4 of its atom's shortest bond. That holds only a third to three quarters of a 4d or 5d ion's spin.", "The values with spin–orbit coupling rest on a further run, with no atom moved and the spins started along c. All the others leave it out.", "The gap in r²SCAN+U may be too narrow, but a U on Mo or W can also open a gap in a crystal that is really a metal.", "The magnetic orders were compared without spin–orbit coupling, which is strong on W, and can change which is lowest.", "A U can give moments to a compound with one d electron that really has none, as it does the metal SrVO₃, and VO₂, whose ions really pair."], "caution": "Some of these results are doubtful; see the notes after them.", "structure": {"cell": {"a": 7.186, "b": 9.994, "c": 7.003}, "sites": [["Sc", "4a", 0.0388, 0, 0], ["Sc", "8c", 0.2306, 0.2637, 0.7556], ["W", "4a", 0.5041, 0, 0], ["O", "4b", 0, 0.1309, 0.25], ["O", "4b", 0, 0.5895, 0.25], ["O", "4b", 0, 0.8606, 0.25], ["O", "8c", 0.1915, 0.3689, 0.0398], ["O", "8c", 0.2111, 0.3769, 0.4696]], "relaxed_in": "r²SCAN+U (U = 3 eV on W)", "starting_structure": "a calculated one from the Alexandria database"}, "values": {"magnetic_order": "antiferromagnetic", "kind_of_order_is_decided_in_this_method": false, "net_moment_μB_per_formula_unit": 0.0, "site_moments_μB": {"W": [0.4, -0.4]}, "with_spin_orbit": {"sizes_of_spin_moments_μB": {"W": 0.39}}, "without_it_on_the_same_k_points": {"sizes_of_spin_moments_μB": {"W": 0.4}}, "list_of_orders": [{"order": "parallel spins", "energy_meV_per_magnetic_atom": 0}, {"order": "spins opposed in none of the W–W pairs at 3.51 Å and half at 6.15 Å", "energy_meV_per_magnetic_atom": 0.1}, {"order": "spins opposed in none of the W–W pairs at 3.51 Å and all at 6.15 Å", "energy_meV_per_magnetic_atom": 0.2}, {"order": "spins opposed in half of the W–W pairs at 3.51 Å and none at 6.15 Å", "energy_meV_per_magnetic_atom": 0.3}, {"order": "the ground state's order (spins opposed in half of the W–W pairs at 3.51 Å and all at 6.15 Å)", "energy_meV_per_magnetic_atom": 0.4}, {"order": "spins opposed in all of the W–W pairs at 3.51 Å and all at 6.15 Å", "energy_meV_per_magnetic_atom": 0.9}]}, "ground_state": {"method": "r²SCAN+U", "program": "dft", "energy_above_hull_meV_per_atom": 76}, "notes_on_the_results": {"notes": ["The lowest orders lie so close that the rougher and the final runs rank them differently, so the kind of order isn't decided.", "By their coarse meshes of k-points, the list's energies can be several meV off.", "The lowest calculated mixture of competing phases rests on the fitted energy of W, with which that metal's compounds are usually off by 0.1 eV for each of its atoms, and seldom by over 0.3. Alloys and other metal-rich compounds of W are left out in r²SCAN+U, and one of them might lower the mixture.", "Spins are opposed in half of the W–W pairs at 3.50 Å.", "This is the lowest state found from ten collinear starts. The list's distances and energies, per W, are from rougher runs with fewer k-points, on the structure relaxed from parallel spins. With the two compared states relaxed and with the full k-points, this state lies 1.2 meV per W below parallel spins. The list leaves out further states, from +0.4 up.", "In its magnetic order, a distortion shifts atoms by up to 0.01 Å, which is averaged out in the structure that is given.", "The electrons with a U may settle in several states, and this is the lowest that a search found in this cell.", "A U works against bonds between atoms of Mo or W, and favours moments in their place: in our tests with r²SCAN, it removed the pairs of MoO₂'s measured structure, and took the real La₂Mo₂O₇ from 9 to 67 meV per atom above the hull. Here such atoms have moments and lie near enough to bond, so those moments, the structure and any gap may be false, and the crystal may seem more stable than it is."]}}